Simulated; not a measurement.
{"formula": "Sr2ScGeSe5", "space_group": "Cmc2_1", "property": "orbital make-up of the electronic states", "method": {"name": "r²SCAN+rVV10, with Löwdin's projections of the states", "program": "our DFT code", "known_error": "In our tests on 61 crystals, our DFT code and VASP agreed within 0.05 eV on a centre and 1 point on a share nine times in ten, but another choice of orbitals often changes a share by 10 to 60% of itself, and typically moves a centre by 0.1 eV, or by 0.3 for an early metal's d and 0.7 for a metal's p."}, "notes": ["Our DFT code projects the states on free atoms' orbitals, made orthogonal by Löwdin's method, and our own script averages over energy, so counts and shares are approximate.", "A shell's centre is the mean energy of the middle 80% of its filled states, over all its element's atoms, and its marks are the means around their 10% and 90% points. Its count includes its share of the bonds, so a formally empty shell has one too.", "Energies are from the Fermi level, and states are counted down to −17 eV. A shell may have gaps between its marks, so its centre is a mean and needn't be a level. Weight in a distant band can pull a mark far out, and the centre too.", "Densities of states are of both spins, and are converged to about 5%, except beside narrow peaks and in dips. Those at the Fermi level are averaged over about 0.1 eV, so beside a steep edge they take in its tail.", "The rest of the states lies in shells that aren't named, such as most elements' outer s, or in no orbital, as between the atoms. Most metals' empty p shells aren't projected on, so their neighbours' counts and shares take in part of that weight.", "The empty d shell of Sr is projected on for the shares, and not for the counts.", "The d shells of Sr and Sc are wide enough to take in part of the neighbours' states, so their weight in the filled states and at the Fermi level can be too high.", "These states are calculated without spin–orbit coupling, which would split Se 4p."], "values": {"filled_shells": {"Sc 3d": {"electrons_per_atom": 1.6, "centre_eV": null, "lower_mark_eV": null, "upper_mark_eV": -2.4}, "Ge 4s": {"electrons_per_atom": 1.5, "centre_eV": -9.29, "lower_mark_eV": -15.3, "upper_mark_eV": -1.4}, "Ge 4p": {"electrons_per_atom": 2.2, "centre_eV": null, "lower_mark_eV": null, "upper_mark_eV": -2.6}, "Se 4p": {"electrons_per_atom": 4.9, "centre_eV": -3.57, "lower_mark_eV": -5.6, "upper_mark_eV": -2.2}}, "states_at_the_fermi_level_per_eV_per_atom": 0.056, "mean_states_per_eV_per_atom_in_ranges_from_the_fermi_level": {"−1.5 to 0 eV": 0.065, "−0.3 to 0 eV": 0.052, "0 to 0.3 eV": 0.11, "0 to 1.5 eV": 0.51}, "shares_at_the_fermi_level_percent": {"Se 4p": 39, "Ge 4s": 26, "Sc 3d": 16, "Ge 4p": 7, "Sr 4d": 4, "the rest": 7}, "states_at_the_fermi_level_per_eV_per_atom_of_its_element": {"Sr 4d": 0.011, "Sc 3d": 0.082, "Ge 4s": 0.13, "Ge 4p": 0.035, "Se 4p": 0.04}}, "structure": {"cell": {"a": 4.291, "b": 17.792, "c": 12.308}, "sites": [["Sr", "4a", 0, 0.1192, 0], ["Sr", "4a", 0, 0.1266, 0.3641], ["Sc", "4a", 0, 0.2088, 0.6592], ["Ge", "4a", 0, 0.4421, 0.2416], ["Se", "4a", 0, 0.0486, 0.6494], ["Se", "4a", 0, 0.2945, 0.0205], ["Se", "4a", 0, 0.3116, 0.3119], ["Se", "4a", 0, 0.3538, 0.6794], ["Se", "4a", 0, 0.4988, 0.9154]], "relaxed_in": "r²SCAN+rVV10", "starting_structure": "a calculated one from the Alexandria database"}, "ground_state": {"method": "r²SCAN+rVV10", "program": "our DFT code", "energy_above_hull_meV_per_atom": 58, "magnetic_order": "none"}, "notes_on_the_results": {"notes": ["Part of Sc 3d lies far down, among the s bands, which pull its lower mark down to −9.3 eV, and can pull its centre too, which comes out at −3.66 eV, so neither is given as a value.", "Part of Ge 4p lies far down, among the s bands, which pull its lower mark down to −14.3 eV, and can pull its centre too, which comes out at −6.61 eV, so neither is given as a value.", "Within 1.5 eV of the Fermi level the density of states, per eV and atom and averaged over about 0.1 eV, is highest (1.38) at +1.10 eV. It stays above half of that from +0.88 to +1.33 eV. Within 1.5 eV of the Fermi level it is lowest (0.049) at −0.50 eV."]}, "run_times": {"this_property": ["Our DFT code, r²SCAN+rVV10 single point with density of states, 2 runs (18 atoms, 243 k-points, 1,536-point k-mesh for the density of states): 4.3 to 5.1 min each on 16 vCPUs (AMD EPYC).", "Of these, the runs added for the analysis of the shells (methods run: r²SCAN+rVV10) used 81 vCPU-minutes.", "Of these, the runs added for the analysis of the Fermi level (methods run: r²SCAN+rVV10) used 69 vCPU-minutes.", "A calculation may also rest on runs that weren't added for it."]}}